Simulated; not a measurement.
{"formula": "Ba2Ni(BO3)2", "space_group": "R-3m", "property": "magnetic ground state among collinear orders", "method": {"name": "r²SCAN+U (U = 2.4 eV on Ni)", "program": "our DFT code", "known_error": "On oxides and halides with a U in our tests, it told rightly whether a magnet has a net moment or is an antiferromagnet in 158 of 184, missed measured ordered moments by 0.3 μB on average, and gave an order to 10 of 11 that really have none. Its competing phases and elements may have used any of our builds. Put on one zero, their energies agreed within 0.13 meV per atom in nine of ten, but about one magnetic run in fifty ended in another state."}, "notes": ["The moments are spins alone, and a site's is that within a sphere whose radius is about 0.4 of its atom's shortest bond.", "In our tests on oxides of divalent Mn or Ni, the gap in r²SCAN with a U was mostly too narrow, by up to 1.8 eV.", "The nearest spins form triangles, whose three spins can't all be opposed. So a non-collinear order, which this search leaves out, may be lower."], "caution": "Some of these results are doubtful; see the notes after them.", "structure": {"cell": {"a": 5.343, "c": 16.49}, "sites": [["Ba", "6c", 0, 0, 0.2239], ["Ni", "3a", 0, 0, 0], ["B", "6c", 0, 0, 0.4096], ["O", "18h", 0.1498, 0.8502, 0.5901]], "relaxed_in": "r²SCAN+U (U = 2.4 eV on Ni)", "starting_structure": "a calculated one from the Open Quantum Materials Database"}, "values": {"magnetic_order": "antiferromagnetic", "kind_of_order_is_decided_in_this_method": true, "net_moment_μB_per_formula_unit": 0.0, "site_moments_μB": {"Ni": [1.75, -1.75]}, "list_of_orders": [{"order": "the ground state's order (spins opposed in 2/3 of the Ni–Ni pairs at 5.34 Å and 2/3 at 6.30 Å)", "energy_meV_per_magnetic_atom": -5.4}, {"order": "spins opposed in 2/3 of the Ni–Ni pairs at 5.34 Å and 1/3 at 6.30 Å", "energy_meV_per_magnetic_atom": -5.1}, {"order": "spins opposed in none of the Ni–Ni pairs at 5.34 Å and all at 6.30 Å", "energy_meV_per_magnetic_atom": -0.6}, {"order": "parallel spins", "energy_meV_per_magnetic_atom": 0}]}, "ground_state": {"method": "r²SCAN+U", "program": "our DFT code", "energy_above_hull_meV_per_atom": 5}, "repeats": [{"of": "relaxation and ground state", "report": ["VASP relaxed Ba₂Ni(BO₃)₂ again in r²SCAN+U, from our DFT code's structure but with its own starting spins, with VASP's own PAW files. Our DFT code's values are in brackets.", "It has space group R-3m, with a = 5.341 Å (5.343 Å), c = 16.500 Å (16.490 Å), and no atom shifted by more than 0.002 Å within the cell.", "Formation energy: −2.708 eV per atom (−2.723).", "Volume: 12.35 Å³ per atom (12.35).", "Gap: 3.92 eV (3.86).", "Net moment: 2.00 μB per formula unit (0.00).", "Largest site moment: 1.77 μB (1.75).", "VASP's U acts within its atomic spheres, on other orbitals than our DFT code's, so the codes differ more than they would without a U. VASP's fitted energies for Ni and O were matched to our DFT code's results, so the formation energies agree partly by construction.", "Magnetism: undecided, since the lowest states are too close to rank with confidence. One has opposed spins and no net moment, and the results here are for another, which is ferromagnetic, with a net moment of 2.00 μB per formula unit (μ₀M = 0.172 T). The moments within atomic spheres, whose radii are about 0.4 of each atom's shortest bond and so grow with it, are Ni 1.77 μB.", "No state is clearly lower than this one, of those found from five collinear starts. On the structure relaxed from parallel spins, rougher runs with fewer k-points give the states these energies in meV per Ni, by the share of Ni–Ni pairs that are opposed: 2/3 at 5.34 Å and 1/3 at 6.31 Å, −4.7; 2/3 at 5.34 Å and 2/3 at 6.31 Å, −3.9; none at 5.34 Å and all at 6.31 Å, −0.9; parallel, 0. With the full k-points, and relaxed only where that promised a gain, the best other state lies 3.7 meV per Ni lower. That is within these runs' error, and here parallel spins are shown. The gap depends on the order: in r²SCAN+U and on the same k-points, the other state, with opposed spins and no net moment, has a gap that is 0.26 eV wider. The list leaves out the state without moments, which lies at +2731."], "run_times": {"this_calculation": ["VASP, r²SCAN+U single point, 8 runs: from 88 s (11 atoms, 4×4×4 k-mesh, light settings) to 15 min (22 atoms, 32 k-points, spin-polarised, light settings) on 4 vCPUs (AMD EPYC), summing to 59 min.", "VASP, r²SCAN+U single point, 2 runs (22 atoms, spin-polarised): 8.8 min (100 k-points) and 41 min (72 k-points) on 16 vCPUs.", "The learned potential PET-OMat, finite-difference Hessian to precondition DFT's relaxation (11 atoms): 14 s on 4 vCPUs (AMD EPYC).", "VASP, r²SCAN+U relaxation (11 atoms, 50 k-points, spin-polarised, 2 steps): 3.3 min on 16 vCPUs (AMD EPYC).", "VASP, r²SCAN+U single point with band energies (11 atoms, 200 k-points, bands at 89 k-points, spin-polarised): 5.9 min on 16 vCPUs (AMD EPYC).", "Together these used 20 vCPU-hours."]}}], "notes_on_the_results": {"notes": ["By their coarse meshes of k-points, the list's energies can be several meV off.", "Spins are opposed in 2/3 of the Ni–Ni pairs at 5.34 Å and in 2/3 at 6.30 Å. The spins form alternating (012) layers, 4.0 Å apart.", "This is the lowest state found from five collinear starts. The list's distances and energies, per Ni, are from rougher runs with fewer k-points, on the structure relaxed from parallel spins. With the full k-points, and relaxed only where that promised a gain, this state lies 5.4 meV per Ni below parallel spins. Relaxing this order promised next to no gain, so its structure is the one to which the parallel start relaxed. The list leaves out the state without moments, which lies at +2636."]}}